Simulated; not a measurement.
{"formula": "Ti6Rh2Al", "space_group": "C2/m", "property": "magnetic moments under pressure", "method": {"name": "r²SCAN, from cells of slightly less and more volume with the shape and atoms relaxed, at 0 K", "program": "dft", "known_error": "In our tests of r²SCAN on three strongly magnetic metals, the net moment's fall with pressure was within 12% of the measured one in two of them, but three times too small in YFe₂, and in 29 crystals whose d ln m/d ln V was 1 or more, another meta-GGA found no magnetic order in half, and typically differed by a factor of two in the rest."}, "notes": ["The remaining notes are on the crystal's structure and ground state.", "r²SCAN can give a metal moments that are too large, or that the real one lacks, and can choose the wrong order."], "caution": "The crystal's structure or ground state is in some doubt; see the notes after the results.", "structure": {"cell": {"a": 9.961, "b": 3.161, "c": 9.493, "beta": 109.07}, "sites": [["Ti", "4i", 0.0108, 0, 0.3213], ["Ti", "4i", 0.3213, 0, 0.1123], ["Ti", "4i", 0.3306, 0, 0.4346], ["Rh", "4i", 0.3328, 0, 0.779], ["Al", "2a", 0, 0, 0]], "relaxed_in": "r²SCAN", "starting_structure": "a calculated one from the Alexandria database"}, "values": {"log_moment_slope_with_log_volume": 1.01, "hydrostatic_bulk_modulus_GPa": 139}, "ground_state": {"method": "r²SCAN", "program": "dft", "energy_above_hull_meV_per_atom": 86, "magnetic_order": "ferromagnetic", "kind_of_order_is_decided_in_this_method": false}, "notes_on_the_results": {"notes": ["With 2% less and more volume (steps of 0.02 in ln V), and the shape and atoms relaxed, in the same magnetic order, the pressure changes by +2.89 and −2.68 GPa, which is a bulk modulus of 139 GPa. Each 1% of volume changes a by 0.28%, b by 0.40% and c by 0.30%, and the angles too.", "The integral of the spin density's size, which is 0.30 μB per atom, changes by −2.15% when squeezed and by +1.88% when stretched, so d ln m/d ln V is 1.01. The net moment changes by −0.054 and +0.045 μB per formula unit.", "The remaining notes are on the crystal's structure and ground state.", "The magnetic order is undecided, since the lowest states are too close to rank with confidence."]}, "run_times": {"this_property": ["r²SCAN relaxation in a fixed cell, 7 runs (9 atoms, 735 k-points, spin-polarised): from 57 s (2 steps) to 2.3 min (5 steps) on 16 vCPUs (Intel Xeon), summing to 12 min."]}}